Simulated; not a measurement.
{"formula": "SiC", "space_group": "P3m1", "property": "large polarons", "method": {"name": "r²SCAN, by Fröhlich's model and Feynman's solution of it, from the band masses, the Born charges and the vibrations at Γ", "program": "dft", "known_error": "In our tests on six simple semiconductors and halides, the electrons' coupling lay within 20% of the value that follows from measurements in five (listed by Devreese, arXiv:cond-mat/0004497) and was half of it in CuCl (whose measured phonon we took from memory), and holes, edges of d or f bands and compounds of Pb, Bi or Po weren't tested."}, "notes": ["Masses are in electron masses, at the polar phonons' energy from each band edge, and α is the Fröhlich coupling. The model leaves out short-range forces, which can trap a carrier whatever its α.", "The remaining notes are on the crystal's structure and ground state.", "The gap in r²SCAN is typically 20 to 30% too narrow, by our tests."], "structure": {"cell": {"a": 3.078, "c": 45.335}, "sites": [["Si", "1a", 0, 0, 0], ["Si", "1a", 0, 0, 0.1111], ["Si", "1a", 0, 0, 0.2223], ["Si", "1a", 0, 0, 0.3334], ["Si", "1a", 0, 0, 0.4445], ["Si", "1a", 0, 0, 0.5556], ["Si", "1a", 0, 0, 0.6668], ["Si", "1a", 0, 0, 0.7779], ["Si", "1b", "1/3", "2/3", 0.0556], ["Si", "1b", "1/3", "2/3", 0.2778], ["Si", "1b", "1/3", "2/3", 0.5001], ["Si", "1b", "1/3", "2/3", 0.7224], ["Si", "1b", "1/3", "2/3", 0.889], ["Si", "1c", "2/3", "1/3", 0.1667], ["Si", "1c", "2/3", "1/3", 0.389], ["Si", "1c", "2/3", "1/3", 0.6112], ["Si", "1c", "2/3", "1/3", 0.8334], ["Si", "1c", "2/3", "1/3", 0.9445], ["C", "1a", 0, 0, 0.0417], ["C", "1a", 0, 0, 0.1528], ["C", "1a", 0, 0, 0.2639], ["C", "1a", 0, 0, 0.375], ["C", "1a", 0, 0, 0.4862], ["C", "1a", 0, 0, 0.5973], ["C", "1a", 0, 0, 0.7084], ["C", "1a", 0, 0, 0.8196], ["C", "1b", "1/3", "2/3", 0.0974], ["C", "1b", "1/3", "2/3", 0.3196], ["C", "1b", "1/3", "2/3", 0.5419], ["C", "1b", "1/3", "2/3", 0.7641], ["C", "1b", "1/3", "2/3", 0.9308], ["C", "1c", "2/3", "1/3", 0.2085], ["C", "1c", "2/3", "1/3", 0.4308], ["C", "1c", "2/3", "1/3", 0.653], ["C", "1c", "2/3", "1/3", 0.8751], ["C", "1c", "2/3", "1/3", 0.9862]], "relaxed_in": "r²SCAN", "starting_structure": "a calculated one from the Materials Project"}, "values": {"electron_frohlich_coupling": 0.474, "electron_polaron_binding_meV": 58, "electron_polaron_mass_m_e": 0.61, "hole_frohlich_coupling": null, "hole_polaron_binding_meV": null, "hole_polaron_mass_m_e": null, "mean_longitudinal_polar_phonon_meV": 121}, "ground_state": {"method": "r²SCAN", "program": "dft", "energy_above_hull_meV_per_atom": 0, "magnetic_order": "none"}, "notes_on_the_results": {"notes": ["ε∞ is 6.62 and ε₀ is 9.95, and 1/ε∞ − 1/ε₀, as a mean over directions, is 0.0506. The longitudinal polar modes that screen most lie at about 121 meV.", "Electrons, at M: the conductivity mass is 0.54, and α uses ⟨√m⟩² = 0.78. Summed over the polar modes, α is 0.47, and with a mean phonon of 121 meV the length √(ħ/2mω) is 6.4 Å. The polaron is bound by 57.6 meV, and its mass is 0.61. With the band's anisotropy, the coupling is taken to add to the polaron's mass as α = 0.70 would in a round band. By direction and band, the masses run from about 0.24 to 14 or more, so one mass stands for them only roughly.", "Holes, at Γ: the conductivity mass is 0.083, and α uses ⟨√m⟩² = 2.8, over 2 bands. Summed over the polar modes, α is 0.91, and with a mean phonon of 121 meV the length √(ħ/2mω) is 3.3 Å. That is only a few atomic spacings, so the model's values are rough. The polaron is bound by 111 meV, and its mass is 0.085. With the band's anisotropy, the coupling is taken to add to the polaron's mass as α = 0.15 would in a round band. By direction and band, the masses run from about 1.1 to 140 or more, so one mass stands for them only roughly. None of these numbers for the holes counts as a value, since in some directions their band turns back short of the energy at which its mass is fitted, which can make the conductivity mass several times too light."]}, "run_times": {"this_property": ["r²SCAN DFPT Γ-point phonons, permittivity and Born charges with their ground state (36 atoms, 64 k-points, further k-points of its own for the field's response): 85 s on 16 vCPUs (AMD EPYC).", "r²SCAN single point with band energies, 2 runs (36 atoms, 64 k-points): 22 s (bands at 56 k-points) and 30 s (bands at 98 k-points) on 16 vCPUs (AMD EPYC).", "Together these used 37 vCPU-minutes."]}}